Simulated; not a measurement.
{"series": "Core levels of the products of the adsorption of the metal carbonyls on bare W(110)", "what_changes": "the metal", "about": "These values are gathered from the members' own records, and the series may have further members that aren't given here. A pair of members is compared in the methods that have both. The methods disagree on it if two put it in opposite orders, each by more than any stated margin, and it's otherwise too close to tell if one is within that margin. Signs are counted likewise. A percentage is null where the mean size is within the margin. Agreement between methods doesn't show that they're right.", "quantities": [{"quantity": "O 1s binding energy from the Fermi level, in eV", "methods_and_checks": ["Plane-wave PAW DFT in VASP 6.6.1, as the difference of total energies with and without a core hole, corrected on a surface for the hole's periodic images. Each functional takes the same structure, which r²SCAN+rVV10 in our DFT code relaxed, mostly from a learned potential's proposal. Each element's binding energies are tied to one measured line, so the functionals' agreement on their size shows little, and it's their changes between members that test them. The runs have a frozen core, and on our test molecules r²SCAN's 2p shifts of Al, Si, P and S were on average 6 to 7% larger than all-electron PySCF's, by up to 0.6 eV, and some metals' were off by as large a share or more. A small shift whose initial- and final-state parts nearly cancel can be off by a larger one. A member with unlike atoms of an element gives the sort that its note names. Unless the quantity names an element, that atom can be of another element from one member to the next, as the one that binds comes first. Outside metals each face has its own zero, its vacuum level, so a change of binding energy between faces includes that of their potentials, and spectra wouldn't show it as it stands. Members can differ in their site and coverage, and their own records have the known errors."], "members": [{"member": "Mo(CO)6", "note": "", "r²SCAN": 530.59, "RPBE": 530.66, "PBEsol": 530.81}, {"member": "W(CO)6", "note": "1s of O in C5O5W, bonded to C, and to 2 W of the surface; its sort is unchecked against measurements", "r²SCAN": 531.32, "RPBE": 531.39, "PBEsol": 531.57}], "agreement": {"margin": 0.1, "all methods": {"on_each_member's_sign": {"agree": 2, "disagree": 0}, "on_each_pair's_order": {"agree": 1, "disagree": 0}}, "RPBE against r²SCAN": {"on_each_member's_sign": {"agree": 2, "disagree": 0}, "on_each_pair's_order": {"agree": 1, "disagree": 0}, "mean_difference": 0.07, "mean_absolute_difference_as_percent_of_the_mean_size": 0.0, "mean_absolute_difference_in_changes_between_members_as_percent_of_their_mean_size": 0.0}, "PBEsol against r²SCAN": {"on_each_member's_sign": {"agree": 2, "disagree": 0}, "on_each_pair's_order": {"agree": 1, "disagree": 0}, "mean_difference": 0.235, "mean_absolute_difference_as_percent_of_the_mean_size": 0.0, "mean_absolute_difference_in_changes_between_members_as_percent_of_their_mean_size": 4.1}}}, {"quantity": "C 1s binding energy from the Fermi level, in eV", "methods_and_checks": ["Plane-wave PAW DFT in VASP 6.6.1, as the difference of total energies with and without a core hole, corrected on a surface for the hole's periodic images. Each functional takes the same structure, which r²SCAN+rVV10 in our DFT code relaxed, mostly from a learned potential's proposal. Each element's binding energies are tied to one measured line, so the functionals' agreement on their size shows little, and it's their changes between members that test them. The runs have a frozen core, and on our test molecules r²SCAN's 2p shifts of Al, Si, P and S were on average 6 to 7% larger than all-electron PySCF's, by up to 0.6 eV, and some metals' were off by as large a share or more. A small shift whose initial- and final-state parts nearly cancel can be off by a larger one. A member with unlike atoms of an element gives the sort that its note names. Unless the quantity names an element, that atom can be of another element from one member to the next, as the one that binds comes first. Outside metals each face has its own zero, its vacuum level, so a change of binding energy between faces includes that of their potentials, and spectra wouldn't show it as it stands. Members can differ in their site and coverage, and their own records have the known errors."], "members": [{"member": "Mo(CO)6", "note": "", "r²SCAN": 284.37, "RPBE": 284.44, "PBEsol": 284.66}, {"member": "W(CO)6", "note": "1s of C in C5O5W, bonded to O and W, and to 3 W of the surface; the mean of 1 at 284.32 and 1 at 284.79 in r²SCAN; its sort is unchecked against measurements", "r²SCAN": 284.55, "RPBE": 284.6, "PBEsol": 284.82}], "agreement": {"margin": 0.1, "all methods": {"on_each_member's_sign": {"agree": 2, "disagree": 0}, "on_each_pair's_order": {"agree": 1, "disagree": 0}}, "RPBE against r²SCAN": {"on_each_member's_sign": {"agree": 2, "disagree": 0}, "on_each_pair's_order": {"agree": 1, "disagree": 0}, "mean_difference": 0.06, "mean_absolute_difference_as_percent_of_the_mean_size": 0.0, "mean_absolute_difference_in_changes_between_members_as_percent_of_their_mean_size": 11.1}, "PBEsol against r²SCAN": {"on_each_member's_sign": {"agree": 2, "disagree": 0}, "on_each_pair's_order": {"agree": 1, "disagree": 0}, "mean_difference": 0.28, "mean_absolute_difference_as_percent_of_the_mean_size": 0.1, "mean_absolute_difference_in_changes_between_members_as_percent_of_their_mean_size": 11.1}}}, {"quantity": "shift from the substrate's own line, of a surface atom that the species has changed, in eV", "methods_and_checks": ["Plane-wave PAW DFT in VASP 6.6.1, as the difference of total energies with and without a core hole, corrected on a surface for the hole's periodic images. Each functional takes the same structure, which r²SCAN+rVV10 in our DFT code relaxed, mostly from a learned potential's proposal. Each element's binding energies are tied to one measured line, so the functionals' agreement on their size shows little, and it's their changes between members that test them. The runs have a frozen core, and on our test molecules r²SCAN's 2p shifts of Al, Si, P and S were on average 6 to 7% larger than all-electron PySCF's, by up to 0.6 eV, and some metals' were off by as large a share or more. A small shift whose initial- and final-state parts nearly cancel can be off by a larger one. A member with unlike atoms of an element gives the sort that its note names. Unless the quantity names an element, that atom can be of another element from one member to the next, as the one that binds comes first. Outside metals each face has its own zero, its vacuum level, so a change of binding energy between faces includes that of their potentials, and spectra wouldn't show it as it stands. Members can differ in their site and coverage, and their own records have the known errors."], "members": [{"member": "Mo(CO)6", "note": "4f7/2 of surface W bonded to 10 W, and to C and Mo of the species; its sort is unchecked against measurements", "r²SCAN": -0.26, "RPBE": -0.24, "PBEsol": -0.24}, {"member": "W(CO)6", "note": "4f7/2 of surface W bonded to 10 W, and to C and W of the species; its sort is unchecked against measurements", "r²SCAN": -0.06, "RPBE": -0.07, "PBEsol": -0.07}], "agreement": {"margin": 0.1, "all methods": {"on_each_member's_sign": {"agree": 1, "disagree": 0, "too_close_to_tell": 1}, "on_each_pair's_order": {"agree": 1, "disagree": 0}}, "RPBE against r²SCAN": {"on_each_member's_sign": {"agree": 1, "disagree": 0, "too_close_to_tell": 1}, "on_each_pair's_order": {"agree": 1, "disagree": 0}, "mean_difference": 0.005, "mean_absolute_difference_as_percent_of_the_mean_size": 9.4, "mean_absolute_difference_in_changes_between_members_as_percent_of_their_mean_size": 15.0}, "PBEsol against r²SCAN": {"on_each_member's_sign": {"agree": 1, "disagree": 0, "too_close_to_tell": 1}, "on_each_pair's_order": {"agree": 1, "disagree": 0}, "mean_difference": 0.005, "mean_absolute_difference_as_percent_of_the_mean_size": 9.4, "mean_absolute_difference_in_changes_between_members_as_percent_of_their_mean_size": 15.0}}}]}